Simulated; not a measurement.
{"formula": "C3H5Cl3MnN2", "space_group": "C2/c", "property": "phonon spectrum", "method": {"name": "harmonic phonons by finite displacements in r²SCAN+rVV10", "program": "The DFT code for the forces and phonopy 4.13 for the interpolation, with our own scripts for the force constants and sums", "known_error": "In our tests of r²SCAN on magnetic insulators, mostly with a U, the highest optical frequency at Γ, without any longitudinal shift, was typically 1% from the measured one and at worst 35% (17 crystals), and the entropy, which lacks the spins' part, up to 22% too low (4)."}, "notes": ["The force constants are from frozen waves at 8 distinct wavevectors, on a superlattice that is at least 7 Å across.", "Its magnetic state has less symmetry than its space group, as has any distortion that comes with it, which can split modes, and where it makes two kinds of one named point, the softer is listed.", "The LO–TO splitting is from Born charges and ε∞ found by perturbation theory with PBEsol+U, on the crystal as relaxed in PBEsol+U, with a U of 3.9 eV on Mn, so the longitudinal modes and the highest frequency are less sure than the rest.", "The sums over the modes are given whether or not the crystal survives to each temperature, and leave out anharmonicity, thermal expansion and the spins' part.", "An instability between the calculated wavevectors could be missed, as could a weak one to a uniform strain.", "The Debye temperature is that of a Debye spectrum with the same mean frequency, and can lie far from the usual one, which rests on the sound waves.", "The dispersion's lines are in the reciprocal axes of the conventional cell, and run from Γ up to the wave that doubles the primitive cell. A point with * is interpolated, which is least sure for the lowest branches, and can make a real mode imaginary. At ζ = 0 the longitudinal modes have their shift for that direction. On a superlattice under 10 Å across, a low mode with * can be off by half or more, as one was in our test of HfVGe. The moments make some equivalent directions unlike. Each line is only one of those, and its indices don't say which. Only the lowest and the highest modes are listed, and … stands for the rest.", "Wavevectors q are in the reciprocal axes of the conventional cell.", "The remaining notes are on the crystal's structure and ground state.", "Without a U, the gap in r²SCAN+rVV10 of a compound with moments on an open d shell can be several times too narrow.", "r²SCAN+rVV10 can choose the wrong magnetic order, or give one to a crystal that really has none."], "caution": "Some of these results are doubtful; see the notes after them.", "values": {"has_imaginary_modes": null, "highest_frequency_cm-1": 3281, "optical_frequencies_at_gamma_cm-1": [24, 25, 44, 46, 47, 54, 54, 55, 56, 58, 58, 68, 68, 70, 76, 78, 80, 81, 83, 86, 87, 94, 96, 99, 100, 105, 106, 106, 109, 112, 115, 118, 120, 123, 127, 127, 130, 136, 136, 145, 152, 155, 156, 163, 166, 168, 168, 176, 176, 178, 181, 184, 185, 186, 186, 192, 201, 215, 218, 219, 220, 230, 233, 235, 238, 244, 261, 274, 276, 604, 604, 605, 606, 626, 626, 628, 629, 714, 714, 718, 718, 754, 754, 758, 758, 790, 794, 801, 802, 903, 903, 905, 906, 918, 919, 923, 924, 924, 924, 927, 928, 930, 930, 936, 936, 1056, 1057, 1057, 1058, 1069, 1069, 1069, 1070, 1142, 1143, 1143, 1144, 1198, 1198, 1199, 1200, 1255, 1255, 1258, 1259, 1334, 1334, 1336, 1336, 1437, 1437, 1441, 1441, 1488, 1489, 1490, 1490, 1534, 1534, 1536, 1538, 1596, 1596, 1597, 1597, 3085, 3085, 3125, 3139, 3144, 3160, 3166, 3176, 3242, 3242, 3243, 3243, 3259, 3259, 3261, 3261, 3280, 3280, 3281, 3281], "frequencies_at_zone_boundary_cm-1": {"q = (0, 0, 1/2)": [14, 14, 18, 18, 34, 34, 47, 48, 52, 52, 54, 54, 60, 60, 66, 66, 73, 73, 77, 77, 82, 82, 89, 89, 96, 96, 99, 99, 104, 104, 109, 109, 113, 113, 120, 121, 124, 124, 129, 129, 136, 136, 148, 148, 156, 156, 166, 166, 168, 168, 176, 176, 180, 180, 184, 184, 187, 187, 201, 201, 219, 219, 221, 221, 231, 231, 238, 238, 262, 262, 275, 275, 604, 604, 605, 605, 626, 626, 629, 629, 714, 714, 718, 718, 754, 754, 758, 758, 793, 794, 802, 802, 903, 903, 906, 906, 919, 919, 923, 923, 924, 924, 927, 927, 930, 931, 936, 936, 1057, 1057, 1058, 1058, 1069, 1069, 1071, 1071, 1142, 1142, 1144, 1144, 1198, 1198, 1199, 1199, 1255, 1255, 1259, 1259, 1334, 1334, 1336, 1336, 1437, 1437, 1441, 1441, 1489, 1489, 1490, 1490, 1534, 1534, 1537, 1537, 1596, 1596, 1597, 1597, 3085, 3085, 3139, 3139, 3163, 3163, 3175, 3176, 3242, 3242, 3243, 3243, 3259, 3259, 3261, 3261, 3280, 3280, 3281, 3281], "q = (1, 0, 0)": [21, 25, 28, 29, 33, 39, 40, 46, 48, 54, 55, 59, 60, 63, 67, 68, 72, 75, 77, 80, 84, 84, 88, 90, 91, 92, 94, 100, 103, 107, 109, 112, 112, 113, 116, 118, 122, 124, 130, 131, 136, 138, 145, 148, 152, 154, 164, 167, 169, 169, 175, 176, 181, 181, 183, 184, 187, 190, 194, 199, 216, 218, 224, 226, 232, 233, 240, 241, 265, 266, 269, 280, 604, 604, 605, 605, 626, 626, 628, 629, 714, 714, 718, 718, 754, 754, 757, 758, 790, 793, 802, 802, 902, 904, 905, 906, 919, 919, 922, 923, 924, 924, 926, 928, 931, 931, 935, 937, 1055, 1055, 1060, 1061, 1065, 1067, 1069, 1072, 1141, 1143, 1144, 1150, 1198, 1199, 1199, 1199, 1255, 1255, 1258, 1259, 1334, 1334, 1336, 1336, 1437, 1437, 1441, 1442, 1488, 1488, 1490, 1490, 1534, 1534, 1536, 1537, 1596, 1597, 1597, 1597, 3085, 3085, 3132, 3137, 3154, 3160, 3170, 3173, 3242, 3242, 3243, 3244, 3259, 3259, 3260, 3261, 3280, 3281, 3281, 3281], "q = (1, 0, 1/2)": [23, 23, 29, 29, 36, 36, 44, 44, 53, 53, 55, 55, 58, 58, 67, 68, 74, 74, 81, 81, 83, 83, 89, 89, 93, 93, 98, 98, 104, 105, 109, 110, 111, 112, 117, 117, 123, 124, 130, 131, 137, 138, 148, 148, 153, 153, 166, 166, 169, 169, 176, 176, 181, 182, 184, 184, 188, 188, 195, 196, 216, 216, 225, 225, 234, 234, 240, 240, 264, 264, 276, 276, 604, 604, 605, 605, 626, 626, 629, 629, 714, 714, 718, 718, 754, 754, 758, 758, 792, 792, 802, 802, 903, 903, 906, 906, 919, 919, 923, 923, 924, 925, 927, 927, 931, 931, 936, 936, 1055, 1055, 1060, 1060, 1066, 1066, 1071, 1071, 1141, 1141, 1148, 1148, 1198, 1198, 1199, 1199, 1255, 1255, 1259, 1259, 1334, 1334, 1336, 1336, 1437, 1437, 1442, 1442, 1488, 1488, 1490, 1490, 1534, 1534, 1537, 1537, 1596, 1596, 1597, 1597, 3085, 3085, 3137, 3137, 3152, 3152, 3172, 3173, 3242, 3242, 3243, 3243, 3259, 3259, 3261, 3261, 3280, 3281, 3281, 3281], "q = (1/2, 1/2, 0)": [43, 50, 57, 60, 68, 68, 70, 77, 79, 81, 82, 86, 87, 88, 90, 92, 96, 98, 101, 101, 103, 103, 107, 110, 114, 119, 123, 126, 127, 127, 131, 132, 134, 137, 139, 140, 141, 142, 143, 145, 147, 148, 150, 152, 153, 154, 156, 158, 160, 161, 173, 175, 179, 179, 188, 190, 201, 202, 203, 203, 224, 225, 226, 227, 228, 229, 231, 231, 245, 246, 258, 258, 612, 613, 614, 615, 631, 632, 634, 635, 730, 731, 733, 733, 778, 779, 779, 786, 800, 812, 813, 819, 906, 908, 910, 912, 919, 920, 920, 921, 925, 926, 928, 930, 930, 931, 935, 935, 1055, 1057, 1058, 1058, 1063, 1065, 1066, 1068, 1137, 1138, 1139, 1140, 1192, 1192, 1193, 1193, 1248, 1248, 1257, 1258, 1331, 1333, 1334, 1336, 1436, 1436, 1437, 1437, 1488, 1488, 1491, 1492, 1535, 1537, 1537, 1539, 1593, 1594, 1594, 1595, 3084, 3084, 3104, 3106, 3128, 3128, 3152, 3154, 3241, 3241, 3243, 3243, 3259, 3259, 3260, 3260, 3279, 3279, 3280, 3280], "q = (1/2, 1/2, 1/2)": [44, 47, 58, 59, 67, 69, 73, 73, 80, 81, 82, 85, 87, 89, 90, 93, 95, 98, 100, 101, 103, 104, 108, 108, 116, 118, 124, 124, 125, 128, 131, 132, 136, 136, 139, 140, 141, 142, 143, 146, 146, 148, 152, 152, 152, 153, 157, 158, 160, 161, 173, 175, 179, 180, 189, 190, 201, 202, 202, 203, 224, 224, 226, 227, 228, 229, 230, 231, 246, 246, 257, 258, 612, 613, 615, 615, 631, 632, 635, 635, 730, 730, 733, 733, 779, 779, 782, 782, 805, 806, 816, 818, 907, 907, 911, 911, 919, 920, 921, 921, 925, 926, 927, 929, 930, 931, 935, 935, 1055, 1057, 1058, 1058, 1064, 1064, 1067, 1067, 1137, 1138, 1139, 1140, 1192, 1192, 1193, 1193, 1248, 1249, 1257, 1258, 1332, 1332, 1335, 1336, 1436, 1436, 1437, 1437, 1488, 1488, 1491, 1492, 1536, 1536, 1538, 1538, 1593, 1594, 1594, 1595, 3084, 3084, 3105, 3105, 3128, 3128, 3153, 3153, 3241, 3241, 3243, 3243, 3259, 3259, 3260, 3260, 3279, 3279, 3280, 3280]}, "dispersion_cm-1": {"(ζ, 0, 0)": {"ζ = 0": [0, 0, 0, 24, 25, 44, 46, 47, 54, 55, 55, 57, 58, 62, 68, 68, 70, "…", 3261, 3261, 3280, 3281, 3281, 3281], "ζ = 1/2*": [15, 21, 26, 28, 32, 39, 43, 45, 49, 51, 52, 58, 61, 61, 65, "…", 3261, 3280, 3281, 3281, 3281], "ζ = 1": [21, 25, 28, 29, 33, 39, 40, 46, 48, 54, 55, 59, 59, 63, 67, "…", 3261, 3280, 3281, 3281, 3281]}, "(0, ζ, 0)": {"ζ = 0": [0, 0, 0, 24, 25, 44, 46, 47, 54, 54, 55, 56, 58, 58, 68, 68, 70, "…", 3261, 3261, 3280, 3280, 3281, 3281], "ζ = 1/2*": [43, 49, 57, 59, 68, 68, 70, 78, 80, 81, 81, 84, 86, 87, 92, "…", 3260, 3279, 3279, 3280, 3280], "ζ = 1": [21, 25, 28, 29, 33, 39, 40, 46, 48, 54, 55, 59, 59, 63, 67, "…", 3261, 3280, 3281, 3281, 3281]}, "(0, 0, ζ)": {"ζ = 0": [0, 0, 0, 24, 25, 44, 46, 47, 54, 54, 55, 56, 58, 58, 68, 68, 70, "…", 3261, 3261, 3280, 3280, 3281, 3281], "ζ = 1/4*": [8, 8, 18, 22, 23, 42, 45, 49, 53, 54, 54, 55, 57, 61, 64, "…", 3261, 3280, 3280, 3281, 3281], "ζ = 1/2": [14, 14, 18, 18, 34, 34, 47, 48, 52, 52, 54, 54, 60, 60, 66, 66, 73, "…", 3261, 3261, 3280, 3280, 3281, 3281]}}, "density_of_states": {"bin_width_cm-1": 200, "percent_of_modes": [34, 8, 0, 10, 11, 10, 5, 10, 0, 0, 0, 0, 0, 0, 0, 5, 7]}, "mean_frequency_cm-1": 925, "mean_frequency_by_element_cm-1": {"Mn": 145, "C": 846, "N": 788, "H": 1643, "Cl": 158}, "debye_temperature_of_the_mean_frequency_K": 1775, "widest_gap_cm-1": 1487, "branch_groups": [{"branches": 72, "range_cm-1": [0, 280], "kinetic_energy_percent": {"Cl": 50, "C": 17, "Mn": 17, "N": 12}}, {"branches": 4, "range_cm-1": [604, 615], "kinetic_energy_percent": {"N": 73, "H": 14, "C": 13}}, {"branches": 4, "range_cm-1": [626, 635], "kinetic_energy_percent": {"C": 65, "H": 26}}, {"branches": 4, "range_cm-1": [714, 733], "kinetic_energy_percent": {"H": 84, "C": 11}}, {"branches": 8, "range_cm-1": [754, 819], "kinetic_energy_percent": {"H": 87, "C": 10}}, {"branches": 4, "range_cm-1": [902, 912], "kinetic_energy_percent": {"H": 75, "C": 21}}, {"branches": 12, "range_cm-1": [918, 937], "kinetic_energy_percent": {"C": 41, "H": 39, "N": 21}}, {"branches": 8, "range_cm-1": [1054, 1072], "kinetic_energy_percent": {"H": 73, "N": 14, "C": 13}}, {"branches": 4, "range_cm-1": [1137, 1150], "kinetic_energy_percent": {"H": 61, "C": 29, "N": 10}}, {"branches": 4, "range_cm-1": [1192, 1200], "kinetic_energy_percent": {"C": 44, "N": 43, "H": 12}}, {"branches": 4, "range_cm-1": [1247, 1260], "kinetic_energy_percent": {"H": 68, "N": 20, "C": 12}}, {"branches": 4, "range_cm-1": [1331, 1336], "kinetic_energy_percent": {"H": 67, "C": 30}}, {"branches": 4, "range_cm-1": [1436, 1442], "kinetic_energy_percent": {"C": 77, "H": 16}}, {"branches": 4, "range_cm-1": [1488, 1492], "kinetic_energy_percent": {"N": 50, "H": 33, "C": 18}}, {"branches": 4, "range_cm-1": [1534, 1539], "kinetic_energy_percent": {"C": 65, "H": 27}}, {"branches": 4, "range_cm-1": [1593, 1597], "kinetic_energy_percent": {"H": 45, "N": 37, "C": 19}}, {"branches": 2, "range_cm-1": [3084, 3086], "kinetic_energy_percent": {"H": 90}}, {"branches": 6, "range_cm-1": [3104, 3193], "kinetic_energy_percent": {"H": 91}}, {"branches": 4, "range_cm-1": [3241, 3245], "kinetic_energy_percent": {"H": 91}}, {"branches": 4, "range_cm-1": [3259, 3261], "kinetic_energy_percent": {"H": 91}}, {"branches": 4, "range_cm-1": [3279, 3281], "kinetic_energy_percent": {"H": 91}}], "zero_point_energy_meV_per_atom": 172.1, "vibrational_free_energy_meV_per_atom": {"50 K": 172, "100 K": 169, "200 K": 159, "298 K": 144, "600 K": 72, "1000 K": -64}, "vibrational_entropy_J_per_K_mol_atoms": {"50 K": 2.4, "100 K": 6.5, "200 K": 12.8, "298 K": 17.3, "600 K": 27.8, "1000 K": 37.5}, "isochoric_heat_capacity_J_per_K_mol_atoms": {"50 K": 4.1, "100 K": 7.7, "200 K": 10.4, "298 K": 12.5, "600 K": 17.4, "1000 K": 20.5}, "isochoric_specific_heat_at_298_K_J_per_g_K": 0.761, "mean_on_site_force_constant_N_per_m": {"Mn": 86, "C": 840, "N": 892, "H": 229, "Cl": 60}, "rms_displacement_along_one_axis_at_298_K_Å": null, "rms_displacement_along_one_axis_at_0_K_Å": null, "rms_displacement_by_axis_at_298_K_Å": null}, "structure": {"cell": {"a": 22.297, "b": 3.705, "c": 20.699, "beta": 121.42}, "sites": [["Mn", "8f", 0.2063, 0.0356, 0.2965], ["C", "8f", 0.0155, 0.3941, 0.4281], ["C", "8f", 0.0835, 0.3112, 0.4858], ["C", "8f", 0.1271, 0.434, 0.461], ["N", "8f", 0.0193, 0.4424, 0.8728], ["N", "8f", 0.0866, 0.4186, 0.8928], ["H", "8f", 0.0201, 0.3345, 0.6781], ["H", "8f", 0.0353, 0.3485, 0.0787], ["H", "8f", 0.1005, 0.1796, 0.539], ["H", "8f", 0.0988, 0.3033, 0.8555], ["H", "8f", 0.1833, 0.4254, 0.4871], ["Cl", "8f", 0.0852, 0.0253, 0.2661], ["Cl", "8f", 0.1745, 0.4677, 0.6934], ["Cl", "8f", 0.2418, 0.4629, 0.8903]], "relaxed_in": "r²SCAN+rVV10", "starting_structure": "a measured one from the Crystallography Open Database"}, "ground_state": {"method": "r²SCAN+rVV10", "program": "dft", "energy_above_hull_meV_per_atom": 192, "magnetic_order": "antiferromagnetic"}, "notes_on_the_results": {"notes": ["The mode of 14 cm⁻¹ at q = (0, 0, 1/2) is within the calculation's noise of zero, and so might be imaginary.", "The optical frequencies at Γ are without the shift of the longitudinal modes, which takes none above the highest.", "The zone's boundary is listed only where a wave doubles the cell. The softest mode there has 48% of its kinetic energy on Cl, 25% on Mn, 13% on C and 12% on N.", "A mode at Γ or on the zone's boundary is too soft, beside the calculation's noise, to be sure of its frequency or that it's real, so the displacements are unsettled and may be far off, and the sums at 50 to 200 K are less sure than the rest.", "The forces are those of its calculated antiferromagnetic order at 0 K."]}, "run_times": {"this_property": ["r²SCAN+rVV10 single point, 757 runs (spin-polarised): from 73 s (112 atoms, 24 k-points) to 12 min (224 atoms, 12 k-points) on 16 vCPUs, summing to 50 h.", "PBEsol+U single point (112 atoms, 6 k-points, spin-polarised): 25 s on 16 vCPUs (Intel Xeon).", "PBEsol+U relaxation, 2 runs (112 atoms, spin-polarised): 45 s (6 k-points, 9 steps) and 1.8 min (30 k-points, 2 steps) on 16 vCPUs (Intel Xeon).", "PBEsol+U single point with band energies, 3 runs (112 atoms, 30 k-points, spin-polarised): from 1.7 min (bands at 60 k-points) to 2.8 min (bands at 55 k-points) on 16 vCPUs, summing to 6.7 min.", "PBEsol+U DFPT permittivity and Born charges with their ground state (112 atoms, 6 k-points, further k-points of its own for the field's response, spin-polarised): 3.0 min on 16 vCPUs (Intel Xeon).", "phonopy, phonon spectrum and thermal properties from given force constants (56 atoms): 34 s on 4 vCPUs (AMD EPYC).", "phonopy, phonon density of states from given force constants (56 atoms): 10 s on 4 vCPUs (AMD EPYC).", "phonopy, phonon dispersion from given force constants (56 atoms): 4 s on 4 vCPUs (AMD EPYC).", "Together these used 799 vCPU-hours."]}}